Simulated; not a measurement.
{"formula": "NbSi2", "space_group": "P6_222", "property": "relaxed structure and formation energy", "method": {"name": "r²SCAN", "program": "dft", "known_error": "On alloys and other crystals with few anions or none in our tests, it missed measured formation enthalpies by 0.05 eV per atom and volumes by 1.5% on average."}, "notes": ["A learned potential took the relaxation's first steps, and DFT finished it. No distortion of lower symmetry was looked for, except any that an order of spins or orbitals brings, so the crystal may be unstable against one.", "The hull is built from a list of measured and predicted phases of these elements, in the same method. Most of those were relaxed by a learned potential and then loosely by DFT, which in a few left the potential's cell as it was.", "In our tests the cohesive energies of 22 transition metals missed by 0.4 eV per atom on average, and a compound carries its elements' errors in proportion.", "The states at the Fermi level are averaged over about 0.1 eV.", "The formation energy is relative to bcc Nb and diamond Si.", "Our list of phases has no other structure of this formula, so none was compared."], "structure": {"cell": {"a": 4.796, "c": 6.579}, "sites": [["Nb", "3c", 0.5, 0, 0], ["Si", "6i", 0.1584, 0.3168, 0]], "relaxed_in": "r²SCAN", "before_relaxation": {"source": "a measured one from the Crystallography Open Database", "space_group": "P6_222", "cell": {"a": 4.797, "c": 6.592}, "sites": [["Nb", "3c", 0.5, 0, 0], ["Si", "6i", 0.1593, 0.3186, 0]]}}, "values": {"formation_energy_eV_per_atom": -0.535, "energy_above_hull_meV_per_atom": 0, "cohesive_energy_eV_per_atom": 5.79, "band_gap_eV": 0.0, "states_at_fermi_level_per_eV_per_atom": 0.34, "unenhanced_sommerfeld_coefficient_mJ_per_K2_per_mol_of_atoms": 0.8, "density_g_per_cm3": 5.67, "volume_Å3_per_atom": 14.56, "magnetic_order": "none", "dimensions_of_bonding": 3, "is_polar": false, "nearest_neighbours_Å": {"Si–Si": 2.56, "Nb–Si": 2.61}, "neighbours": {"Nb": "10 Si (4 at 2.61, 4 at 2.74 and 2 at 2.84 Å) and 4 Nb at 3.25 Å", "Si": "5 Si (2 at 2.56, 1 at 2.63 and 2 at 2.84 Å) and 5 Nb (2 at 2.61, 2 at 2.74 and 1 at 2.84 Å)"}, "lowest_mixture_of_other_formulas": [{"formula": "NbSi", "space_group": "Cmcm", "share_of_atoms": 0.667, "formation_energy_eV_per_atom": -0.61, "structure_is_from": "Alexandria"}, {"formula": "Si", "share_of_atoms": 0.333}], "energy_above_that_mixture_meV_per_atom": -129}, "measured": ["Measured at an unlisted temperature: a = 4.797 Å and c = 6.592 Å (Materials Research Society Symposia Proceedings 646 N4.3.1, 2001; COD 1532204). The relaxed volume is 0.2% smaller. In the measured cell, the relaxed fractional coordinates put every atom within 0.01 Å of its measured place.", "The measured enthalpy of formation is −0.557 ± 0.017 eV per atom, at 298 K, taken here to be of the form with space group P6_222 (quoted by Papadimitriou, thesis, 2015).", "The measured bulk modulus is 191.5 GPa, at room temperature (quoted by Papadimitriou, thesis, 2015).", "The measured isotropic shear modulus is 153.2 GPa, at room temperature (quoted by Papadimitriou, thesis, 2015).", "The measured isotropic Young's modulus is 362.8 GPa, at room temperature (quoted by Papadimitriou, thesis, 2015).", "The measured isotropic Poisson's ratio is 0.18, at room temperature, from the elastic constants, on a single crystal (Chu et al., Acta Materialia, 1996).", "The measured Debye temperature is 688 K, from the elastic constants, on a single crystal (Chu et al., Acta Materialia, 1996).", "The measured superconducting critical temperature is 0.13 K (quoted by Roelofs et al., arXiv:2610.05210, 2026).", "The measured elastic constants are C₁₁ = 380.2 GPa, C₁₂ = 75.9 GPa, C₁₃ = 88.3 GPa, C₃₃ = 468 GPa, C₄₄ = 145.3 GPa and C₆₆ = 152.2 GPa (quoted by Kishida et al., Acta Materialia, 2022).", "A measured enthalpy of formation is usually for about 298 K, and from the elements in their standard states. It includes zero-point motion and the heat that the compound and its elements take up from 0 K, which a calculated formation energy leaves out.", "Measured: Sommerfeld coefficient 1.15 mJ/(K²·mol of atoms) (low-temperature specific heat).", "Measured: band gap 0 eV (a metal, no gap).", "Measured: density 5.7 g/cm³ (hexagonal, 298 K).", "Measured: density 5.69 g/cm³.", "Measured: density 5.66 g/cm³ (C40).", "Measured: formation enthalpy -32.1 kcal/mol (298 K).", "Measured: formation enthalpy -138 kJ/mol (298 K).", "Measured: formation enthalpy -138.2 kJ/mol, or -0.4774 eV/atom.", "Measured: volume 14.60 Å³/atom (diffraction)."], "notes_on_the_results": {"notes": ["The relaxed crystal is itself among the listed phases, one from the Materials Project, and the Materials Project or the COD lists a sample in its space group.", "No lower state came from starting with parallel spins."]}, "run_times": {"relaxation_and_ground_state": ["r²SCAN single point, 5 runs (9 atoms): from 10 s (384 k-points, light settings) to 55 s (384 k-points, spin-polarised, light settings) on 4 vCPUs (Intel Xeon), summing to 1.9 min.", "r²SCAN relaxation (9 atoms, 384 k-points, 4 steps): 32 s on 4 vCPUs (Intel Xeon).", "r²SCAN single point with band energies (9 atoms, 384 k-points, bands at 152 k-points): 26 s on 4 vCPUs (Intel Xeon).", "Together these used 11 vCPU-minutes."]}}